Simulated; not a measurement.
{"formula": "KAgH2", "space_group": "I-42d", "property": "refractive index and optical absorption", "method": {"name": "r²SCAN by independent particles, moved to HSE06's gap, without excitons, local fields, phonons or spin–orbit coupling", "program": "dft", "known_error": "In our tests on 54 crystals with direct gaps over 1.2 eV, it missed the refractive index measured below the gap by 3% on average, while Abbe numbers were about a quarter too high, and absorption near the edge was often only half the measured."}, "notes": ["The onsets share the error of HSE06's gap. In our tests on 80 compounds of Cu or Ag, HSE06 missed the measured gap by 0.35 eV on average, and was usually too narrow.", "The remaining notes are on the crystal's structure and ground state.", "The gap in r²SCAN is typically 20 to 30% too narrow, by our tests."], "values": {"refractive_index_at_long_wavelengths": 2.08, "electronic_permittivity": 4.31, "refractive_index_at_589_nm": 2.18, "birefringence_at_long_wavelengths": 0.003, "birefringence_at_589_nm": 0.001, "abbe_number": 13, "onset_of_direct_absorption_at_1_per_μm_eV": 3.91, "onset_above_band_gap_eV": 0.72, "onset_of_direct_absorption_at_10_per_μm_eV": 4.13, "direct_absorption_at_589_nm_per_μm": 0, "efficiency_of_an_ideal_solar_cell_0.5_μm_thick_by_direct_absorption_percent": 0.1}, "structure": {"cell": {"a": 5.691, "c": 7.876}, "sites": [["K", "4a", 0, 0, 0], ["Ag", "4b", 0, 0, 0.5], ["H", "8d", 0.3844, 0.25, 0.125]], "relaxed_in": "r²SCAN", "starting_structure": "a calculated one from the Alexandria database"}, "ground_state": {"method": "r²SCAN", "program": "dft", "energy_above_hull_meV_per_atom": 38, "magnetic_order": "none"}, "notes_on_the_results": {"notes": ["Every transition is moved up by 0.80 eV, which makes the least direct gap 3.91 eV, as in HSE06. The band gap in HSE06 is 3.19 eV, and without phonons nothing is absorbed between the two.", "The transition across r²SCAN's least direct gap, at Γ, is allowed: its Kane energy 2|p|²/m is 2.25 eV, as a mean over polarisations (0.00 across c and 6.7 along c).", "The polarisations' onsets lie close together: their spread, from where one reaches 1 per μm to where all do, is 0.04 eV.", "Up to 11 eV, the mean ε₂, smoothed by 0.1 eV, has a peak of 9.7 at 5.0 eV.", "Sunlight (AM1.5G) offers 1.1 mA/cm² above the band gap of 3.19 eV, of which a film 500 nm thick on a mirror, with no reflection at its front, absorbs 0.0 by direct transitions. With only the radiative loss of a perfect absorber with that gap, a film's efficiency would be 0.1%. With so indirect a gap a real film also absorbs with a phonon's help, as silicon does, and could be far more efficient."]}, "run_times": {"this_property": ["HSE06 single point with band energies (8 atoms, 75 k-points, bands at 6 k-points): 11 s on 16 vCPUs (Intel Xeon).", "r²SCAN single point with independent-particle optics (8 atoms, 5×5×5 k-mesh, 57 bands, k·p interpolation between the k-points): 31 s on 4 vCPUs (Intel Xeon).", "r²SCAN single point with independent-particle optics (8 atoms, 5×5×5 k-mesh, 1 k-point for the optics, 14 empty bands): 11 s on 4 vCPUs (Intel Xeon).", "Together these used 5.7 vCPU-minutes."]}}